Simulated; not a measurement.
{"material": "amorphous Si₅₉P₂₁Al₂₀ oxide", "family": "silicate glasses and oxynitrides", "design": {"base": "Si", "second": "Al", "second_percent": 20, "third": "P", "third_percent": 21, "fourth": null, "fourth_percent": 0, "nitrogen": 0}, "nominal_atomic_percent": {"Al": 6.66, "O": 66.72, "P": 6.99, "Si": 19.63}, "method": "One cell of this glass, which learned potentials quenched from the melt and DFT then relaxed. One cell's values scatter about the glass's. Springs kept the hot anions from pairing. So fast a quench leaves more disorder than a real glass has, and the composition may really crystallise or unmix. VASP then calculated the cells in r²SCAN+rVV10 at one k-point, without spin. A cell counts as relaxed if no force is over 0.15 eV/Å. A learned potential proposes how the ions follow a strain or a field, and directions in which it slides are pinned. That can leave one cell's modulus a fifth too high. The moduli are Voigt's averages, an upper bound. Neighbours are counted within 1.32 times the cation's usual distance to its three nearest anions, and their means are over the cations. The mean bond length averages each kind of bond's median. The formation energy is from the elements' crystals and molecules, whose runs had their own cutoff and k-meshes, with no correction. The electrons' responses are plain r²SCAN's. The spectrum is of independent electrons on a finer mesh, with the empty bands raised by HSE06's shift. Tauc's line is fitted where α is 30,000 to 200,000 per cm, and no gap is given where it ends well below the cells' lowest transitions. The index is at 633 nm, from ε∞ in a finite field, with that spectrum's dispersion.", "check_against_measurements": {"summary": "Against measurements on dense films and bulk glasses of oxides and oxynitrides, this method's mean error, and its root-mean-square error in a change, were: density 1% low and 5% (45 cases); Young's modulus 18% low and 21% (29 cases); index 1% high and 3% (34 cases); dielectric constant κ 3% low and 37% (76 cases); Tauc gap 13% low and 23% (31 cases, and 1 with no value). Over amorphous materials of all sorts, they were 1% high and 2% for 50 bond lengths, and 1% high and 13% for 53 coordination numbers. No formation energy or thermal conductivity was compared.", "properties": {"density": {"bar": "met", "least_change_taken_as_resolved": "12%"}, "Young's modulus": {"bar": "missed, with an error in a change of 21% (23% among films), against a bar of 11% and 64% for predicting no change", "least_change_taken_as_resolved": "26%"}, "refractive index": {"bar": "missed, with an error in a change of 4.1% among films, against a bar of 3.5% and 19% for predicting no change", "least_change_taken_as_resolved": "7%"}, "dielectric constant κ": {"bar": "missed, with an error in a change of 37% (45% among films), against a bar of 15% and 90% for predicting no change", "least_change_taken_as_resolved": "45%"}, "Tauc gap": {"bar": "missed, with an error in a change of 23%, against a bar of 9% and 39% for predicting no change", "least_change_taken_as_resolved": "26%"}, "mean bond length": {"bar": "missed, with an error in a change of 2.7% among films, against a bar of 2% and 22% for predicting no change", "least_change_taken_as_resolved": "4%"}, "mean coordination number": {"bar": "missed, with an error in a change of 13% (15% among films), against a bar of 10% and 69% for predicting no change", "least_change_taken_as_resolved": "17%"}}}, "atoms_in_the_cell": {"Al": 7, "O": 68, "P": 7, "Si": 20}, "density_g_per_cm3": 2.518, "youngs_modulus_gpa": 84.291, "mean_coordination": 4.059, "mean_bond_length_angstrom": 1.634, "formation_energy_ev_per_atom": -2.858, "static_dielectric_constant": 4.965, "refractive_index": 1.527, "tauc_gap_ev": 7.24, "bulk_modulus_gpa": 55.334, "shear_modulus_gpa": 33.822, "electronic_dielectric_constant": 2.305, "hse06_gap_between_levels_at_gamma_ev": 6.453, "failures": [], "structure_from_the_learned_potential": {"cubic_cell_side_angstrom": 11.059, "positions_angstrom": {"Al": [[0.708, 1.628, 6.844], [4.914, 6.957, 2.327], [4.915, 1.989, 3.009], [10.314, 6.518, 3.239], [9.187, 6.167, 7.414], [6.57, 5.29, 0.336], [2.849, 10.892, 2.869]], "O": [[0.853, 6.63, 7.074], [3.482, 5.082, 5.289], [5.223, 4.334, 11.023], [7.693, 9.807, 6.988], [7.983, 2.912, 5.667], [10.95, 10.867, 3.21], [3.827, 1.373, 7.83], [6.143, 1.682, 7.161], [6.73, 6.791, 10.365], [1.709, 3.679, 1.078], [9.118, 1.543, 3.762], [0.332, 5.799, 2.137], [7.913, 6.465, 6.371], [2.022, 7.106, 4.823], [2.191, 3.986, 3.531], [6.832, 10.445, 2.253], [4.371, 7.433, 0.802], [9.149, 7.213, 10.905], [10.418, 3.622, 4.451], [0.321, 9.163, 1.084], [4.67, 3.689, 3.543], [7.797, 4.035, 3.365], [8.606, 6.533, 3.1], [9.813, 4.54, 6.723], [4.987, 2.033, 1.246], [7.323, 8.721, 0.687], [5.806, 8.079, 6.157], [5.972, 2.184, 9.826], [6.349, 5.914, 2.031], [10.082, 1.958, 7.143], [2.588, 10.422, 1.256], [2.912, 1.636, 2.807], [1.649, 2.712, 7.891], [4.354, 1.445, 5.34], [9.029, 9.287, 2.359], [8.001, 3.002, 8.266], [3.688, 5.919, 2.973], [9.035, 5.562, 8.974], [0.851, 8.754, 8.399], [1.096, 0.11, 7.551], [4.079, 6.511, 9.48], [5.635, 5.759, 7.312], [1.012, 10.643, 10.165], [6.276, 6.015, 4.532], [2.166, 6.019, 0.169], [2.419, 8.469, 10.528], [0.532, 8.89, 5.947], [6.539, 1.777, 3.644], [7.851, 8.786, 9.333], [9.875, 10.331, 8.628], [0.02, 8.247, 3.48], [3.422, 2.522, 10.117], [5.09, 10.542, 6.801], [4.651, 10.909, 3.17], [1.182, 4.624, 5.9], [0.632, 1.371, 5.102], [3.181, 6.519, 7.177], [6.539, 10.085, 4.657], [9.841, 7.811, 7.416], [7.563, 0.4, 8.945], [10.843, 5.034, 10.808], [2.251, 9.656, 3.968], [8.598, 10.959, 0.48], [10.493, 6.088, 4.938], [8.221, 4.753, 0.303], [3.858, 4.121, 8.165], [0.357, 2.169, 2.574], [5.405, 8.494, 3.112]], "P": [[4.801, 1.052, 6.687], [7.791, 7.833, 10.528], [8.041, 9.966, 1.374], [10.786, 4.665, 5.405], [3.557, 4.66, 3.825], [5.807, 9.927, 3.318], [0.266, 8.008, 7.206]], "Si": [[7.857, 2.549, 4.076], [8.312, 10.141, 8.461], [4.866, 2.762, 10.896], [10.737, 1.375, 3.818], [3.098, 2.726, 8.533], [1.001, 5.138, 0.828], [2.198, 5.988, 6.026], [1.653, 9.668, 0.23], [6.918, 1.846, 8.619], [8.943, 3.005, 6.942], [6.372, 6.535, 6.099], [9.345, 5.503, 10.52], [10.656, 9.52, 2.458], [3.268, 7.094, 10.762], [4.208, 5.696, 8.093], [0.442, 10.346, 8.698], [1.331, 8.52, 4.558], [7.346, 5.573, 3.339], [6.292, 9.593, 6.223], [1.8, 2.812, 2.44]]}}, "structure_relaxed_by_dft": {"cubic_cell_side_angstrom": 11.066, "positions_angstrom": {"Al": [[0.706, 1.623, 6.853], [4.927, 6.962, 2.335], [4.915, 1.991, 3.025], [10.328, 6.53, 3.246], [9.204, 6.172, 7.4], [6.566, 5.306, 0.325], [2.858, 10.905, 2.882]], "O": [[0.832, 6.641, 7.071], [3.476, 5.086, 5.294], [5.222, 4.342, 11.022], [7.697, 9.819, 6.986], [7.991, 2.915, 5.669], [10.949, 10.871, 3.221], [3.829, 1.373, 7.822], [6.141, 1.688, 7.17], [6.732, 6.802, 10.36], [1.719, 3.682, 1.088], [9.125, 1.552, 3.76], [0.349, 5.802, 2.157], [7.911, 6.444, 6.376], [2.018, 7.112, 4.825], [2.197, 3.993, 3.535], [6.841, 10.435, 2.25], [4.379, 7.427, 0.808], [9.157, 7.22, 10.888], [10.438, 3.62, 4.445], [0.318, 9.16, 1.091], [4.669, 3.691, 3.559], [7.799, 4.043, 3.367], [8.618, 6.542, 3.095], [9.817, 4.537, 6.712], [4.978, 2.048, 1.257], [7.342, 8.712, 0.692], [5.811, 8.086, 6.159], [5.974, 2.187, 9.838], [6.358, 5.921, 2.022], [10.092, 1.968, 7.15], [2.576, 10.433, 1.274], [2.923, 1.639, 2.831], [1.648, 2.707, 7.895], [4.368, 1.451, 5.337], [9.034, 9.288, 2.365], [7.998, 3.017, 8.269], [3.705, 5.919, 2.984], [9.083, 5.565, 8.961], [0.836, 8.753, 8.408], [1.094, 0.103, 7.556], [4.08, 6.51, 9.489], [5.621, 5.762, 7.303], [1.009, 10.644, 10.177], [6.279, 6.032, 4.522], [2.171, 6.022, 0.176], [2.425, 8.474, 10.547], [0.532, 8.898, 5.953], [6.541, 1.776, 3.649], [7.854, 8.802, 9.345], [9.879, 10.332, 8.632], [0.024, 8.252, 3.488], [3.427, 2.513, 10.122], [5.092, 10.556, 6.789], [4.661, 10.913, 3.167], [1.172, 4.631, 5.905], [0.63, 1.371, 5.112], [3.157, 6.502, 7.2], [6.547, 10.088, 4.65], [9.833, 7.827, 7.399], [7.568, 0.408, 8.948], [10.853, 5.038, 10.832], [2.259, 9.672, 3.982], [8.608, 10.947, 0.477], [10.486, 6.083, 4.939], [8.215, 4.767, 0.28], [3.868, 4.113, 8.172], [0.368, 2.159, 2.58], [5.409, 8.504, 3.106]], "P": [[4.808, 1.057, 6.685], [7.794, 7.84, 10.528], [8.05, 9.962, 1.374], [10.789, 4.662, 5.4], [3.562, 4.664, 3.834], [5.815, 9.932, 3.313], [0.253, 8.02, 7.209]], "Si": [[7.859, 2.553, 4.075], [8.314, 10.152, 8.463], [4.865, 2.767, 10.906], [10.743, 1.373, 3.824], [3.1, 2.721, 8.538], [1.009, 5.142, 0.84], [2.185, 5.992, 6.031], [1.651, 9.67, 0.238], [6.921, 1.853, 8.627], [8.948, 3.01, 6.948], [6.37, 6.537, 6.096], [9.359, 5.505, 10.515], [10.661, 9.525, 2.464], [3.274, 7.096, 10.773], [4.206, 5.69, 8.103], [0.439, 10.352, 8.709], [1.332, 8.532, 4.563], [7.354, 5.583, 3.331], [6.298, 9.603, 6.219], [1.809, 2.811, 2.45]]}}, "run_times": ["melt and quench on the learned potential PET-MAD-S 1.6 (with VASP's single points, to correct its pressure), 6 runs (102 to 103 atoms): 6,797 to 8,279 s each on 4 vCPUs (AMD EPYC).", "r²SCAN+rVV10 relaxation in VASP, 6 runs (102 to 103 atoms): 460 to 2,271 s each on 16 vCPUs (AMD EPYC).", "r²SCAN response to a field in VASP, 4 runs (102 atoms): 757 to 1,692 s each on 16 vCPUs (AMD EPYC, Intel Xeon).", "r²SCAN response to a field in VASP (again, by damped steps, as the Born charges had missed their sum rule), 3 runs (102 atoms): 1,969 to 2,208 s each on 16 vCPUs (AMD EPYC).", "r²SCAN+rVV10 force constants in VASP, 4 runs (102 atoms): 463 to 754 s each on 16 vCPUs (AMD EPYC, Intel Xeon).", "r²SCAN+rVV10 elastic constants in VASP, 5 runs (102 to 103 atoms): 759 to 1,097 s each on 16 vCPUs (AMD EPYC, Intel Xeon).", "HSE06 levels in VASP, 4 runs (102 atoms): 122 to 173 s each on 16 vCPUs (AMD EPYC).", "r²SCAN optical spectrum in VASP, 4 runs (102 atoms): 389 to 871 s each on 16 vCPUs (AMD EPYC, Intel Xeon).", "r²SCAN response to a field in VASP (again, by damped steps, as the Born charges had missed their sum rule), with no result: 2,477 s on 16 vCPUs (AMD EPYC).", "r²SCAN+rVV10 elastic constants in VASP, with no result: 684 s on 16 vCPUs (Intel Xeon)."]}